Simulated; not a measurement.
{"formula": "Sr10Al2ClF25", "space_group": "Fd-3m", "property": "band gap", "method": {"name": "HSE06, without phonons or spin–orbit coupling, but for the values that name the coupling", "program": "dft"}, "structure": {"origin_choice": 2, "cell": {"a": 16.38}, "sites": [["Sr", "32e", 0.2104, 0.2104, 0.2104], ["Sr", "48f", 0.4303, 0.125, 0.125], ["Al", "16c", 0, 0, 0], ["Cl", "8b", 0.375, 0.375, 0.375], ["F", "8a", 0.125, 0.125, 0.125], ["F", "96g", 0.0219, 0.0219, 0.3573], ["F", "96g", 0.0723, 0.0723, 0.9625]], "relaxed_in": "r²SCAN", "starting_structure": "a measured one from the Crystallography Open Database"}, "values": {"band_gap_eV": 8.3, "gap_type": "indirect, but nearly direct", "valence_top_at": "X", "conduction_bottom_at": "Γ", "least_direct_gap_eV": 8.31, "least_direct_gap_at": "Γ", "band_gap_with_spin_orbit_eV": 8.27}, "ground_state": {"method": "r²SCAN", "program": "dft", "energy_above_hull_meV_per_atom": 0, "band_gap_eV": 7.41, "magnetic_order": "none"}, "notes_on_the_results": {"notes": ["The gap with spin–orbit coupling is HSE06's, less the 0.03 eV that the coupling takes from the gap in r²SCAN on this structure."], "on_the_method": {"known_error": "In our tests on 19 halides to which it gave over 6 eV, HSE06 was 2 eV narrower than the measured gap on average."}}, "run_times": {"this_property": ["HSE06 single point with band energies (76 atoms, 2×2×2 k-mesh, bands at 1 k-point): 35 s on 32 vCPUs (Intel Xeon).", "r²SCAN+SOC single point with band energies (76 atoms, 2×2×2 k-mesh, with a search for the band edges over many further k-points): 2.2 min on 16 vCPUs (Intel Xeon).", "Together these used 54 vCPU-minutes.", "Of these, the runs added for a study of the band edges with spin–orbit coupling (methods run: r²SCAN+SOC) used 35 vCPU-minutes.", "A calculation may also rest on runs that weren't added for it."]}}